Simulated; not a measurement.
{"formula": "Lu2CTe", "space_group": "P6_3/mmc", "property": "plasma frequency and Fermi velocity", "method": {"name": "r²SCAN", "program": "The DFT code and BoltzTraP2 26.3.1", "known_error": "In our tests on 28 metals, its plasma frequencies missed the measured ones by 13% in the median and were mostly too high, most of all in the magnets Fe and FeSn, at 1.7 and 2.6 times the measured."}, "notes": ["BoltzTraP2 interpolated the bands from 1800 irreducible k-points. The sums over the Fermi surface are at 300 K, without spin–orbit coupling. The plasma frequency is Drude's, unscreened. All electrons are taken to have one mean free path λ, which isn't calculated. Correlations that make electrons heavier are left out."], "structure": {"cell": {"a": 3.74, "c": 13.586}, "sites": [["Lu", "4f", "1/3", "2/3", 0.5922], ["C", "2a", 0, 0, 0], ["Te", "2c", "1/3", "2/3", 0.25]], "relaxed_in": "r²SCAN", "starting_structure": "a calculated one from the Open Quantum Materials Database"}, "values": {"plasma_frequency_eV": 2.08, "rms_fermi_velocity_1e5_m_per_s": 5.35, "resistivity_times_mean_free_path_1e-16_ohm_m2": 63.6, "lowest_plasma_frequency_eV": 1.4, "highest_plasma_frequency_eV": 2.35, "resistivity_times_mean_free_path_along_best_axis_1e-16_ohm_m2": 51.6, "resistivity_times_mean_free_path_along_worst_axis_1e-16_ohm_m2": 119}, "ground_state": {"method": "r²SCAN", "program": "dft", "energy_above_hull_meV_per_atom": 0, "magnetic_order": "none"}, "notes_on_the_results": {"notes": ["The plasma frequency is 2.35 eV in the ab plane and 1.40 along c, with a root mean square of 2.08. On their own k-mesh, these sums have 0.12 states per eV and atom at the Fermi level.", "The resistivity times λ is 51.6 × 10⁻¹⁶ Ω m² in the ab plane and 119 along c, with a harmonic mean of 63.6."]}, "run_times": {"this_property": ["r²SCAN single point with band energies, 2 runs (8 atoms, 363 k-points): 21 s (bands at 60 k-points) and 28 s (bands at 108 k-points) on 4 vCPUs (Intel Xeon).", "r²SCAN single point with band energies, 8 runs (8 atoms, 363 k-points): from 13 s (bands at 260 k-points) to 34 s (bands at 900 k-points) on 16 vCPUs, summing to 3.4 min.", "BoltzTraP2, band interpolation and Boltzmann transport, 5 runs (8 atoms, 6 bands): from 2 s (60 irreducible k-points) to 25 s (1,800 irreducible k-points) on 4 vCPUs (AMD EPYC), summing to 39 s.", "Together these used 60 vCPU-minutes."]}}